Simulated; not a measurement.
{"formula": "YPt5Si", "space_group": "P4/mmm", "property": "relaxed structure and formation energy", "method": {"name": "r²SCAN", "program": "our DFT code", "known_error": "On alloys and other crystals with few anions or none in our tests, it missed measured formation enthalpies by 0.05 eV per atom and volumes by 1.5% on average."}, "notes": ["A learned potential took the relaxation's first steps, and DFT finished it. No distortion of lower symmetry was looked for, except any that an order of spins or orbitals brings, so the crystal may be unstable against one.", "The values with spin–orbit coupling rest on a further run, with no atom moved. All the others leave it out. In our tests on six compounds, our DFT code and VASP differed by 0.01 eV per atom on average in the coupling's effect on the formation energy.", "The hull is built from a list of measured and predicted phases of these elements, in the same method. Most of those were relaxed by a learned potential and then loosely by DFT, which in a few left the potential's cell as it was.", "In our tests the cohesive energies of 22 transition metals missed by 0.4 eV per atom on average, and a compound carries its elements' errors in proportion.", "The states at the Fermi level are averaged over about 0.1 eV.", "A label such as Pt1 counts that element's sites, in the structure's order.", "The formation energy is relative to hcp Y (ferromagnetic in r²SCAN, unlike the real metal; the moments lower it by about 40 meV per atom), fcc Pt and diamond Si.", "Our list of phases has no other structure of this formula, so none was compared."], "values": {"formation_energy_eV_per_atom": -0.982, "energy_above_hull_meV_per_atom": 0, "cohesive_energy_eV_per_atom": 6.29, "band_gap_eV": 0.0, "states_at_fermi_level_per_eV_per_atom": 0.22, "unenhanced_sommerfeld_coefficient_mJ_per_K2_per_mol_of_atoms": 0.52, "density_g_per_cm3": 15.74, "volume_Å3_per_atom": 16.46, "magnetic_order": "none", "formation_energy_with_spin_orbit_eV_per_atom": -0.932, "band_gap_with_spin_orbit_eV": 0.0, "states_at_fermi_level_with_spin_orbit_per_eV_per_atom": 0.25, "dimensions_of_bonding": 3, "is_polar": false, "nearest_neighbours_Å": {"Pt–Si": 2.47, "Y–Pt": 2.83}, "neighbours": {"Y": "12 Pt (4 at 2.83 and 8 at 2.94 Å) [cuboctahedron]", "Pt1": "4 Y at 2.83 Å and 8 Pt at 2.94 Å [cuboctahedron]", "Pt2": "2 Si at 2.47 Å (109° apart), 7 Pt (4 at 2.83, 1 at 2.88 and 2 at 2.94 Å) and 2 Y at 2.94 Å", "Si": "8 Pt at 2.47 Å [cube]"}, "lowest_mixture_of_other_formulas": [{"formula": "YPt7Si2", "space_group": "I4/mmm", "share_of_atoms": 0.714, "formation_energy_eV_per_atom": -0.918, "structure_is_from": "Alexandria"}, {"formula": "YPt3", "space_group": "Pm-3m", "share_of_atoms": 0.286, "formation_energy_eV_per_atom": -1.057, "structure_is_from": "the Materials Project"}], "energy_above_that_mixture_meV_per_atom": -24}, "structure": {"cell": {"a": 4.009, "c": 7.17}, "sites": [["Y", "1a", 0, 0, 0], ["Pt", "1c", 0.5, 0.5, 0], ["Pt", "4i", 0, 0.5, 0.2994], ["Si", "1d", 0.5, 0.5, 0.5]], "relaxed_in": "r²SCAN", "before_relaxation": {"source": "a calculated one from the Alexandria database", "space_group": "P4/mmm", "cell": {"a": 4.044, "c": 7.201}, "sites": [["Y", "1a", 0, 0, 0], ["Pt", "1c", 0.5, 0.5, 0], ["Pt", "4i", 0, 0.5, 0.2988], ["Si", "1d", 0.5, 0.5, 0.5]]}}, "notes_on_the_results": {"notes": ["The relaxed crystal is itself among the listed phases, one from Alexandria.", "No lower state came from starting with parallel spins."]}, "run_times": {"relaxation_and_ground_state": ["The learned potential PET-MAD, first guess at the structure, which DFT may not use (7 atoms): 14 s on 4 vCPUs (AMD EPYC).", "Our DFT code, r²SCAN single point, 5 runs (7 atoms): from 3 s (294 k-points, light settings) to 26 s (294 k-points, spin-polarised, light settings) on 4 vCPUs (AMD EPYC), summing to 52 s.", "Our DFT code, r²SCAN relaxation (7 atoms, 405 k-points, 6 steps): 25 s on 4 vCPUs (AMD EPYC).", "Our DFT code, r²SCAN single point with band energies (7 atoms, 384 k-points, bands at 175 k-points): 11 s on 4 vCPUs (AMD EPYC).", "Our DFT code, r²SCAN single point with density of states (7 atoms, 144 k-points, 1,152-point k-mesh for the density of states): 7 s on 4 vCPUs (AMD EPYC).", "Our DFT code, r²SCAN+SOC single point with density of states (7 atoms, 144 k-points, 1,152-point k-mesh for the density of states): 51 s on 16 vCPUs (Intel Xeon).", "Together these used 21 vCPU-minutes."]}}